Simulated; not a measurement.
{"formula": "Ba2SrCa6", "space_group": "C2/m", "property": "relaxed structure and formation energy", "method": {"name": "r²SCAN", "program": "dft", "known_error": "On alloys and other crystals with few anions or none in our tests, it missed measured formation enthalpies by 0.05 eV per atom and volumes by 1.5% on average. Its competing phases and elements may have used any of our builds. Put on one zero, their energies agreed within 0.13 meV per atom in nine of ten, but about one magnetic run in fifty ended in another state."}, "notes": ["DFT took every step of the relaxation. No distortion of lower symmetry was looked for, except any that an order of spins or orbitals brings, so the crystal may be unstable against one.", "The hull is built from a list of measured and predicted phases of these elements, in the same method. Most of those were relaxed by a learned potential and then loosely by DFT, which in a few left the potential's cell as it was.", "The states at the Fermi level are averaged over about 0.1 eV.", "A label such as Ca1 counts that element's sites, in the structure's order.", "The formation energy is relative to bcc Ba, fcc Sr (ferromagnetic in r²SCAN, unlike the real metal; the moments lower that metal by about 8 meV per Sr atom) and fcc Ca.", "Our list of phases has no other structure of this formula, so none was compared."], "caution": "Some of these results are doubtful; see the notes after them.", "structure": {"cell": {"a": 20.751, "b": 4.193, "c": 10.529, "beta": 102.44}, "sites": [["Ba", "4i", 0.4233, 0, 0.6321], ["Sr", "2a", 0, 0, 0], ["Ca", "4i", 0.1058, 0, 0.7265], ["Ca", "4i", 0.251, 0, 0.3418], ["Ca", "4i", 0.3223, 0, 0.9642]], "relaxed_in": "r²SCAN", "before_relaxation": {"source": "a calculated one from the Alexandria database", "space_group": "C2/m", "cell": {"a": 20.496, "b": 4.179, "c": 10.274, "beta": 100.77}, "sites": [["Ba", "4i", 0.4236, 0, 0.6374], ["Sr", "2a", 0, 0, 0], ["Ca", "4i", 0.1055, 0, 0.7128], ["Ca", "4i", 0.2473, 0, 0.3367], ["Ca", "4i", 0.3249, 0, 0.9764]]}}, "values": {"formation_energy_eV_per_atom": 0.011, "energy_above_hull_meV_per_atom": 18, "cohesive_energy_eV_per_atom": 2.03, "band_gap_eV": 0.0, "states_at_fermi_level_per_eV_per_atom": 0.79, "unenhanced_sommerfeld_coefficient_mJ_per_K2_per_mol_of_atoms": 1.85, "density_g_per_cm3": 2.24, "volume_Å3_per_atom": 49.7, "magnetic_order": "ferromagnetic", "kind_of_order_is_decided_in_this_method": false, "net_moment_μB_per_formula_unit": 1.14, "dimensions_of_bonding": 3, "is_polar": false, "nearest_neighbours_Å": {"Ca–Ca": 3.83, "Sr–Ca": 3.98, "Ba–Ca": 4.17}, "neighbours": {"Ba": "8 Ca at 4.17 to 4.45 Å, 3 Ba (2 at 4.19 and 1 at 4.66 Å) and 2 Sr at 4.39 Å", "Sr": "6 Ca (2 at 3.98 and 4 at 4.19 Å), 2 Sr at 4.19 Å and 4 Ba at 4.39 Å [cuboctahedron]", "Ca1": "6 Ca (2 at 3.83, 2 at 3.89 and 2 at 4.19 Å), 1 Sr at 3.98 Å and 4 Ba at 4.25 Å", "Ca2": "8 Ca at 3.83 to 4.19 Å and 3 Ba (1 at 4.17 and 2 at 4.24 Å)", "Ca3": "8 Ca (4 at 3.87, 2 at 3.89 and 2 at 4.19 Å), 2 Sr at 4.19 Å and 1 Ba at 4.45 Å"}, "lowest_mixture_of_other_formulas": [{"formula": "Ca", "share_of_atoms": 0.628}, {"formula": "Ba13Sr2", "space_group": "P-1", "share_of_atoms": 0.256, "formation_energy_eV_per_atom": -0.022, "structure_is_from": "Alexandria"}, {"formula": "Sr2Ca", "space_group": "P-3m1", "share_of_atoms": 0.115, "formation_energy_eV_per_atom": -0.01, "structure_is_from": "our own calculations"}], "energy_above_that_mixture_meV_per_atom": 18}, "notes_on_the_results": {"notes": ["A rougher run with slight opposed spins ended close enough in energy to parallel spins that those may not be the lowest, so the kind of order isn't decided.", "DFT often gives a metal weak moments that the real one lacks, so this one's may not be real."]}, "run_times": {"relaxation_and_ground_state": ["The learned potential PET-MAD, first guess at the structure, which DFT may not use (9 atoms): 9 s on 4 vCPUs (AMD EPYC).", "r²SCAN single point, 4 runs (9 atoms): from 15 s (96 k-points, light settings) to 69 s (24 k-points, spin-polarised) on 4 vCPUs (AMD EPYC), summing to 2.7 min.", "r²SCAN single point, 7 runs (spin-polarised, light settings): from 27 s (9 atoms, 96 k-points) to 63 s (9 atoms, 108 k-points) on 16 vCPUs (AMD EPYC), summing to 5.1 min.", "r²SCAN relaxation, 8 runs (9 atoms): from 19 s (192 k-points, 5 steps) to 1.7 min (192 k-points, spin-polarised, 2 steps) on 16 vCPUs (AMD EPYC), summing to 5.4 min.", "r²SCAN single point with band energies (9 atoms, 192 k-points, bands at 168 k-points, spin-polarised): 1.8 min on 16 vCPUs (AMD EPYC).", "Together these used 3.5 vCPU-hours."]}}